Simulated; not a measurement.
{"formula": "MnFe14Ge", "space_group": "Cmmm", "property": "magnetic ground state among collinear orders", "method": {"name": "r²SCAN", "program": "dft", "known_error": "On metals of V to Ni other than oxides and halides in our tests, it told rightly whether a magnet has a net moment or is an antiferromagnet in 82 of 96, made strong magnets' net moments 14% too large on average, and gave moments to 13 of 22 that have no magnetic order. Its competing phases and elements may have used one too. Put on one zero, their energies agreed within 0.13 meV per atom in nine of ten, but about one magnetic run in fifty ended in another state."}, "notes": ["The moments are spins alone, and a site's is that within a sphere whose radius is about 0.4 of its atom's shortest bond.", "A label such as Fe1 counts that element's sites, in the structure's order.", "Moments that are too large can reverse the polarisation's sign, as they do in iron.", "r²SCAN puts the magnetic metals Cr, Fe and Co too low in energy beside many of their compounds, so one that has been made can seem unstable, most of all where that element is among its competing phases.", "In our tests r²SCAN made most magnetic metals' net moments too large, a few by over half. A weak moment can be several times too large, and even a large one may not be real."], "caution": "Some of these results are doubtful; see the notes after them.", "values": {"magnetic_order": "ferromagnetic", "kind_of_order_is_decided_in_this_method": true, "net_moment_μB_per_formula_unit": 39.36, "magnetisation_T": 2.41, "site_moments_μB": {"Mn": 3.08, "Fe1": 2.76, "Fe2": 2.73, "Fe3": 2.51, "Fe4": 2.87, "Fe5": 2.78, "Fe6": 2.75, "Ge": -0.12}, "spin_polarisation_at_fermi_level_percent": -48, "list_of_orders": [{"order": "parallel spins", "energy_meV_per_magnetic_atom": 0}, {"order": "Fe opposed to Mn (spins opposed in none of the Fe2–Fe6 pairs at 2.44 Å, none of the Fe1–Fe6 pairs at 2.44 Å, none of the Fe3–Fe5 pairs at 2.48 Å and all of the Fe3–Mn pairs at 2.49 Å)", "energy_meV_per_magnetic_atom": 18.7}, {"order": "spins opposed in none of the Fe2–Fe6 pairs at 2.44 Å, none of the Fe1–Fe6 pairs at 2.44 Å, all of the Fe3–Fe5 pairs at 2.48 Å and none of the Fe3–Mn pairs at 2.49 Å", "energy_meV_per_magnetic_atom": 85}, {"order": "spins opposed in all of the Fe2–Fe6 pairs at 2.44 Å, none of the Fe1–Fe6 pairs at 2.44 Å, none of the Fe3–Fe5 pairs at 2.48 Å and none of the Fe3–Mn pairs at 2.49 Å", "energy_meV_per_magnetic_atom": 95}]}, "structure": {"cell": {"a": 5.773, "b": 8.135, "c": 8.116}, "sites": [["Mn", "2a", 0, 0, 0], ["Fe", "2c", 0.5, 0, 0.5], ["Fe", "2d", 0, 0, 0.5], ["Fe", "4e", 0.25, 0.25, 0], ["Fe", "4f", 0.25, 0.25, 0.5], ["Fe", "8n", 0, 0.2489, 0.2478], ["Fe", "8o", 0.2494, 0, 0.2573], ["Ge", "2b", 0.5, 0, 0]], "relaxed_in": "r²SCAN", "starting_structure": "a calculated one from the Alexandria database"}, "ground_state": {"method": "r²SCAN", "program": "dft", "energy_above_hull_meV_per_atom": 37}, "notes_on_the_results": {"notes": ["By their coarse meshes of k-points, the list's energies can be several meV off.", "The polarisation is averaged over about 0.1 eV, and is negative since it favours the minority spin.", "This is the lowest state found from 38 collinear starts. The list's distances and energies, per Mn or Fe atom, are from rougher runs with fewer k-points, on the structure relaxed from parallel spins. With the two compared states relaxed and with the full k-points, the best other state lies 14.5 meV per Mn or Fe atom higher. The list leaves out further states, from +88 up."]}}